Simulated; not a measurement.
{"formula": "MgCdS2", "space_group": "P1", "property": "refractive index and optical absorption", "method": {"name": "r²SCAN by independent particles, moved to HSE06's gap, without excitons, local fields, phonons or spin–orbit coupling", "program": "dft", "known_error": "In our tests on 54 crystals with direct gaps over 1.2 eV, it missed the refractive index measured below the gap by 3% on average, while Abbe numbers were about a quarter too high, and absorption near the edge was often only half the measured."}, "notes": ["The onsets share the error of HSE06's gap. In our tests on 150 semiconductors to which it gave 1 to 4 eV, HSE06 missed the measured gap by 0.3 eV on average, and was up to about 1 eV too narrow in ionic ones.", "The remaining notes are on the crystal's structure and ground state.", "The gap in r²SCAN is typically 20 to 30% too narrow, by our tests."], "caution": "The crystal's structure or ground state is in some doubt; see the notes after the results.", "structure": {"cell": {"a": 3.907, "b": 6.329, "c": 7.773, "alpha": 89.49, "beta": 76.39, "gamma": 89.11}, "sites": [["Mg", "1a", 0, 0, 0], ["Mg", "1a", 0.4588, 0.4133, 0.7128], ["Cd", "1a", 0.3243, 0.4967, 0.2467], ["Cd", "1a", 0.8779, 0.9135, 0.5434], ["S", "1a", 0.0435, 0.3019, 0.5366], ["S", "1a", 0.2883, 0.7873, 0.7396], ["S", "1a", 0.4893, 0.2387, 0.9952], ["S", "1a", 0.8219, 0.7585, 0.25]], "relaxed_in": "r²SCAN", "starting_structure": "a calculated one from the Alexandria database"}, "values": {"refractive_index_at_long_wavelengths": 2.18, "electronic_permittivity": 4.75, "refractive_index_at_589_nm": 2.28, "refractive_index_at_589_nm_by_polarisation": {"at 38° from a": 2.24, "at 32° from c": 2.28, "at 38° from b": 2.33}, "birefringence_at_long_wavelengths": 0.072, "birefringence_at_589_nm": 0.087, "abbe_number": 15, "onset_of_direct_absorption_at_1_per_μm_eV": 3.06, "onset_above_band_gap_eV": 0.1, "onset_of_direct_absorption_at_10_per_μm_eV": 4.06, "direct_absorption_at_589_nm_per_μm": 0, "efficiency_of_an_ideal_solar_cell_0.5_μm_thick_by_direct_absorption_percent": 4.0}, "ground_state": {"method": "r²SCAN", "program": "dft", "energy_above_hull_meV_per_atom": 76, "magnetic_order": "none"}, "notes_on_the_results": {"notes": ["Every transition is moved up by 0.48 eV, which makes the least direct gap 2.97 eV, as in HSE06. That is also its band gap.", "The transition across r²SCAN's least direct gap, at Γ, is allowed: its Kane energy 2|p|²/m is 2.94 eV, as a mean over polarisations.", "Some polarisation reaches 1 per μm at 2.98 eV, and at 3.15 eV all of them do, a spread of 0.17 eV. The first polarisation lies at 15° from a and the last at 38° from b, 89° apart.", "Up to 10 eV, the mean ε₂, smoothed by 0.1 eV, has a peak of 7.6 at 7.0 eV.", "Sunlight (AM1.5G) offers 2.0 mA/cm² above the band gap of 2.97 eV, of which a film 500 nm thick on a mirror, with no reflection at its front, absorbs 1.7. With only the radiative loss of a perfect absorber with that gap, a film's efficiency would be 4.0%.", "The remaining notes are on the crystal's structure and ground state.", "Another structure of this formula, one built by analogy in space group P-4m2, lies 59 meV per atom below the crystal."]}, "run_times": {"this_property": ["HSE06 single point with band energies (8 atoms, 54 k-points, bands at 6 k-points): 22 s on 16 vCPUs (AMD EPYC).", "r²SCAN single point with independent-particle optics (8 atoms, 90 k-points, 45-point k-mesh for the optics, 78 bands, k·p interpolation between the k-points): 46 s on 4 vCPUs (AMD EPYC).", "r²SCAN single point with independent-particle optics (8 atoms, 90 k-points, 1 k-point for the optics, 15 empty bands): 23 s on 4 vCPUs (AMD EPYC).", "Together these used 10 vCPU-minutes."]}}